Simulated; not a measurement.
{"formula": "Ca4ZnIn3", "space_group": "P4/mmm", "property": "electric field gradients and quadrupole couplings", "method": {"name": "r²SCAN", "program": "our DFT code", "known_error": "In our tests on 74 crystals, 83 quadrupole couplings of various elements lay typically 10% from the measured ones, and within 25% four times in five, though small ones can be far off."}, "notes": ["The gradients are for atoms at rest. Vzz is the tensor's principal value of largest size. A coupling is the size of eQVzz/h, for the isotope's tabulated quadrupole moment Q (Stone, IAEA, INDC(NDS)-0833, 2021). A site's number counts its element's sites in the structure's order.", "Spin–orbit coupling is left out, which can move the gradients at and beside In. In our tests it moved some heavy elements' by next to nothing, and Bi's in Bi₂Se₃ by over half."], "caution": "Some of these results are doubtful; see the notes after them.", "structure": {"cell": {"a": 3.74, "c": 15.622}, "sites": [["Ca", "2g", 0, 0, 0.115], ["Ca", "2g", 0, 0, 0.373], ["Zn", "1c", 0.5, 0.5, 0], ["In", "1d", 0.5, 0.5, 0.5], ["In", "2h", 0.5, 0.5, 0.2438]], "relaxed_in": "r²SCAN", "starting_structure": "a calculated one from the Alexandria database"}, "values": {"sites": {"Ca1": {"Vzz_1e21_V_per_m2": null}, "Ca2": {"Vzz_1e21_V_per_m2": -0.02}, "Zn": {"Vzz_1e21_V_per_m2": 1.67, "asymmetry": 0.0, "isotope": "67Zn", "quadrupole_coupling_size_MHz": 4.91, "highest_NQR_line_MHz": 1.47}, "In1": {"Vzz_1e21_V_per_m2": 0.25, "asymmetry": 0.0, "Vzz_axis": "along c", "isotope": "115In", "quadrupole_coupling_size_MHz": 4.69, "highest_NQR_line_MHz": 0.781}, "In2": {"Vzz_1e21_V_per_m2": -4.7, "asymmetry": 0.0, "Vzz_axis": "along c", "isotope": "115In", "quadrupole_coupling_size_MHz": 87.6, "highest_NQR_line_MHz": 14.6}}}, "ground_state": {"method": "r²SCAN", "program": "our DFT code", "energy_above_hull_meV_per_atom": 21, "magnetic_order": "none"}, "repeats": [{"of": "a calculation of field gradients", "report": ["Where the record gives no value, any figure that this repeat has for it isn't a value either.", "Electric field gradients at In, by VASP in r²SCAN, for the crystal at rest. Vzz is the tensor's principal value of largest size, in 10²¹ V/m², and η its asymmetry. C_Q is the size of eQVzz/h, for ¹¹⁵In, which has spin 9/2 and Q = +772 mb. Every atom is held where it was in our DFT code's calculation of the field gradients.", "In1: Vzz = +0.120 along c and η = 0, so ¹¹⁵In has C_Q = 2.25 MHz and its highest NQR line at 0.375 MHz. A coarser mesh of k-points changes it by 33%.", "In2: Vzz = −4.46 along c and η = 0, so ¹¹⁵In has C_Q = 83.2 MHz and its highest NQR line at 13.9 MHz.", "Of these sites In2 counts, since its gradient is the largest.", "Vzz at other sites: Ca1 −0.08, Ca2 −0.01, Zn +1.54. Vzz at Ca1 is unsure, since it changes much with the k-points.", "Spin–orbit coupling is left out, which can move the gradients at and beside In.", "In our tests in r²SCAN, gradients of over 10²¹ V/m² differed between the two codes by 2.5% in the median, and by 14% or more at one site in ten.", "The number of sites follows from the structure, which the repeat holds, so it isn't checked."]}], "notes_on_the_results": {"notes": ["In 10²¹ V/m², Vzz comes out as −0.09 (asymmetry 0.00) at Ca1. That isn't given as a value, since it changes much with the k-points.", "At In1, a coarser mesh of k-points changes the gradient by 15%.", "By Löwdin's projections, In1's p orbital along the axis of Vzz holds 0.79 electrons, and the two across it 0.78 each on average; In2's p orbital along the axis of Vzz holds 0.93 electrons, and the two across it 0.76 each on average. These counts move charge from anions to cations, so they compare only between sites with like neighbours, and to about 0.03 electron. In our tests an imbalance of under 0.2 electron followed the gradient poorly.", "At Ca2 and Zn, a coarser mesh of k-points may change the gradient by up to a quarter, or by 0.04 × 10²¹ V/m² where it is small.", "At Ca2 the asymmetry comes out as 0.00, and 43Ca's coupling and highest NQR line as 0.02 and 0.004 MHz. Only Vzz is given as a value, and it shows only that the gradient is near zero, since in a metal so small a one may be mostly the k-mesh's noise."]}, "run_times": {"this_property": ["Our DFT code, r²SCAN single point with electric field gradients (8 atoms, 1,936 k-points): 13 s on 16 vCPUs (AMD EPYC).", "Our DFT code, r²SCAN single point with electric field gradients (8 atoms, 864 k-points): 22 s on 4 vCPUs (AMD EPYC).", "Our DFT code, r²SCAN single point (8 atoms, 392 k-points): 21 s on 4 vCPUs (AMD EPYC).", "Together these used 6.3 vCPU-minutes."]}}